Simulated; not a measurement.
{"formula": "Rb2TlTaS4", "space_group": "I-4", "property": "electric field gradients and quadrupole couplings", "method": {"name": "r²SCAN+rVV10", "program": "dft", "known_error": "In our tests on 74 crystals, 83 quadrupole couplings of various elements lay typically 10% from the measured ones, and within 25% four times in five, though small ones can be far off."}, "notes": ["The gradients are for atoms at rest. Vzz is the tensor's principal value of largest size. A coupling is the size of eQVzz/h, for the isotope's tabulated quadrupole moment Q (Stone, IAEA, INDC(NDS)-0833, 2021). A site's number counts its element's sites in the structure's order.", "Spin–orbit coupling is left out, which can move the gradients at and beside Tl and Ta. In our tests it moved some heavy elements' by next to nothing, and Bi's in Bi₂Se₃ by over half.", "We haven't compared a gradient at Tl with measurement, so the known error doesn't cover it.", "The remaining notes are on the crystal's structure and ground state.", "The gap in r²SCAN+rVV10 is typically 20 to 30% too narrow, by our tests."], "caution": "Some of these results are doubtful; see the notes after them.", "structure": {"cell": {"a": 8.03, "c": 8.273}, "sites": [["Rb", "2a", 0, 0, 0], ["Rb", "2c", 0, 0.5, 0.25], ["Tl", "2b", 0, 0, 0.5], ["Ta", "2d", 0, 0.5, 0.75], ["S", "8g", 0.1578, 0.3253, 0.5963]], "relaxed_in": "r²SCAN+rVV10", "starting_structure": "a calculated one from the Alexandria database"}, "values": {"sites": {"Rb1": {"Vzz_1e21_V_per_m2": 7.99, "asymmetry": 0.0, "Vzz_axis": "along c", "isotope": "87Rb", "quadrupole_coupling_size_MHz": 25.8, "highest_NQR_line_MHz": 12.9}, "Rb2": {"Vzz_1e21_V_per_m2": -5.34, "asymmetry": 0.0, "Vzz_axis": "along c", "isotope": "87Rb", "quadrupole_coupling_size_MHz": 17.2, "highest_NQR_line_MHz": 8.62}, "Tl": {"Vzz_1e21_V_per_m2": 26.1, "asymmetry": 0.0}, "Ta": {"Vzz_1e21_V_per_m2": 5.96, "asymmetry": 0.0, "isotope": "181Ta", "quadrupole_coupling_size_MHz": 457, "highest_NQR_line_MHz": 97.8}, "S": {"Vzz_1e21_V_per_m2": -1.3, "asymmetry": 0.97, "isotope": "33S", "quadrupole_coupling_size_MHz": 2.19, "highest_NQR_line_MHz": 1.26}}}, "ground_state": {"method": "r²SCAN+rVV10", "program": "dft", "energy_above_hull_meV_per_atom": 89, "magnetic_order": "none"}, "notes_on_the_results": {"notes": ["Where the asymmetry is near 1, Vzz's sign and axis say little."]}, "run_times": {"this_property": ["r²SCAN+rVV10 single point with electric field gradients (8 atoms, 192 k-points): 23 s on 4 vCPUs (Intel Xeon)."]}}